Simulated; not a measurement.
{"formula": "KCN7", "space_group": "P2_1/c", "property": "dielectric response", "method": {"name": "r²SCAN perturbation theory, at 0 K", "program": "dft", "known_error": "In our tests against measurements, in r²SCAN, electronic permittivities of main-group and closed-shell compounds were typically 4% too high (65 crystals), and static ones under 20 were 4% off (85, mostly measured at room temperature)."}, "notes": ["The indices and the reflectance, at normal incidence, hold well below the gap and above the vibrations, and the polarisability is by Clausius and Mossotti's relation. A single permittivity is a mean over directions, and the single index and the reflectance follow from the mean electronic permittivity. The principal indices are listed lowest first, and the birefringence is their spread.", "Tensors have x along a and y in the plane of a and b, and a Born tensor is that of the atom at its site's listed position, with a row for each direction of the field. An element's sites are numbered in the structure's order.", "The listed frequencies are harmonic, at Γ and transverse, with each degenerate set given once. Stability away from Γ wasn't calculated.", "The remaining notes are on the crystal's structure and ground state.", "The gap in r²SCAN is typically 20 to 30% too narrow, by our tests."], "values": {"static_permittivity": 4.33, "electronic_permittivity": 2.46, "ionic_permittivity": 1.86, "refractive_index": 1.57, "principal_refractive_indices": [1.378, 1.54, 1.768], "birefringence": 0.39, "reflectance_below_the_gap": 0.049, "electronic_polarisability_Å3_per_formula_unit": 10.4, "static_permittivity_tensor": [[4.49, 0, -0.82], [0, 4.42, 0], [-0.82, 0, 4.07]], "electronic_permittivity_tensor": [[2.72, 0, -0.58], [0, 2.37, 0], [-0.58, 0, 2.3]], "born_charges_e": [{"site": "K", "mean": 1.28, "tensor": [[1.34, -0.01, -0.03], [0.04, 1.37, -0.02], [-0.16, 0, 1.13]]}, {"site": "C", "mean": 0.88, "tensor": [[1.28, -0.28, -0.7], [-0.14, 0.54, 0.11], [-0.7, 0.22, 0.81]]}, {"site": "N1", "mean": -0.24, "tensor": [[-0.59, -0.05, 0.06], [-0.27, 0.21, 0.21], [0.15, 0.06, -0.34]]}, {"site": "N2", "mean": -0.32, "tensor": [[-0.16, -0.3, -0.11], [-0.23, -0.52, 0.15], [-0.05, 0.23, -0.29]]}, {"site": "N3", "mean": -0.56, "tensor": [[-0.44, -0.2, 0.1], [0.23, -0.81, -0.18], [0.13, 0.11, -0.43]]}, {"site": "N4", "mean": -0.55, "tensor": [[-0.63, -0.08, 0.24], [0.27, -0.56, -0.2], [0.18, 0.04, -0.48]]}, {"site": "N5", "mean": -0.91, "tensor": [[-1.39, -0.56, 0.84], [-0.29, -0.54, 0.19], [0.81, 0.34, -0.81]]}, {"site": "N6", "mean": -0.63, "tensor": [[-1.04, -0.53, 0.64], [-0.29, -0.27, 0.16], [0.64, 0.36, -0.59]]}, {"site": "N7", "mean": 1.06, "tensor": [[1.62, 1.16, -1.04], [0.73, 0.57, -0.48], [-0.99, -0.8, 0.98]]}], "infrared_active_frequencies_cm-1": [43, 62, 66, 72, 79, 79, 84, 100, 100, 116, 123, 125, 130, 131, 135, 150, 151, 178, 185, 340, 345, 430, 431, 531, 531, 553, 554, 747, 747, 752, 754, 794, 796, 1032, 1034, 1064, 1065, 1118, 1120, 1144, 1145, 1214, 1215, 1298, 1300, 1421, 1422, 1488, 1492, 2233, 2253], "permittivity_that_each_adds": [0.14, 0.03, 0.04, 0.01, 0.0, 0.06, 0.0, 0.26, 0.0, 0.33, 0.0, 0.3, 0.33, 0.11, 0.05, 0.07, 0.02, 0.01, 0.01, 0.0, 0.0, 0.0, 0.0, 0.0, 0.0, 0.0, 0.0, 0.0, 0.0, 0.0, 0.0, 0.0, 0.0, 0.0, 0.0, 0.0, 0.0, 0.0, 0.0, 0.0, 0.0, 0.0, 0.0, 0.0, 0.0, 0.0, 0.0, 0.0, 0.03, 0.0, 0.02], "other_optical_frequencies_cm-1": [39, 44, 60, 68, 70, 75, 86, 89, 100, 100, 102, 103, 109, 118, 119, 126, 138, 140, 149, 151, 168, 178, 342, 344, 431, 432, 531, 531, 555, 556, 747, 747, 753, 754, 792, 794, 1032, 1034, 1064, 1064, 1117, 1120, 1144, 1145, 1214, 1215, 1297, 1300, 1423, 1423, 1497, 1498, 2231, 2257], "highest_polar_longitudinal_frequency_cm-1": 2276}, "structure": {"cell": {"a": 9.837, "b": 6.322, "c": 8.561, "beta": 95.66}, "sites": [["K", "4e", 0.1701, 0.233, 0.0749], ["C", "4e", 0.2828, 0.6874, 0.2598], ["N", "4e", 0.1141, 0.7239, 0.3905], ["N", "4e", 0.1613, 0.5875, 0.8616], ["N", "4e", 0.1896, 0.5756, 0.3271], ["N", "4e", 0.2696, 0.6046, 0.7779], ["N", "4e", 0.3795, 0.584, 0.1795], ["N", "4e", 0.4603, 0.2331, 0.956], ["N", "4e", 0.4595, 0.6926, 0.112]], "relaxed_in": "r²SCAN", "starting_structure": "a measured one from the Crystallography Open Database"}, "ground_state": {"method": "r²SCAN", "program": "dft", "energy_above_hull_meV_per_atom": 384, "magnetic_order": "none"}, "notes_on_the_results": {"notes": ["Of the 1.86 that the ions add to the mean permittivity, 0.33 comes from the vibration at 130 cm⁻¹ (kinetic energy 51% K and 45% N), 0.33 from that at 116 cm⁻¹ (53% K and 45% N) and 0.30 from that at 125 cm⁻¹ (55% N and 43% K). The lowest vibration that adds 0.1 or more is at 43 cm⁻¹ (88% N), and adds 0.14. The polar vibrations' mean frequency, weighted by what each adds and taken over inverse squares, is 95 cm⁻¹.", "The lowest optical vibration's kinetic energy is 70% N and 24% K, and the highest one's 100% N.", "The structure's symmetry forbids piezoelectricity."]}, "run_times": {"this_property": ["r²SCAN DFPT Γ-point phonons, permittivity and Born charges with their ground state (36 atoms, 18 k-points, further k-points of its own for the field's response): 90 s on 16 vCPUs (Intel Xeon)."]}}